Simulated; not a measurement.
{"formula": "Ho3GaS6", "space_group": "Cmc2_1", "property": "surface energy and band edges", "of": {"face": "(1 1 0)", "termination": "S, with Ho at 0.37 Å beneath it as cut"}, "method": {"name": "r²SCAN on a slab, with HSE06 for the band edges that are marked so", "program": "our DFT code", "known_error": "In our tests on ten faces, ionisation energies were on average 0.4 eV off in HSE06 and 0.8 in r²SCAN, and up to 1.1 and 1.7 too low (MgO), and seven faces' affinities 0.3 and 0.4 eV off on average, and up to 0.9 and 1.2; the surface energy is untested."}, "notes": ["The cut breaks 14.7 Ho–S (2.77 to 2.94 Å) bonds per nm², for the two new faces together.", "The band edges leave out the 4f levels of Ho, which may really lie in the gap and set the ionisation energy or the affinity.", "The slab is bare and stoichiometric. A learned potential (PET-OMat) chose its cut and starting positions, from which r²SCAN relaxed it, with its middle held. A reconstruction may have been missed.", "The remaining notes are on the crystal's structure and ground state.", "Ho is calculated as trivalent, with its 4f electrons held in the core, so their moment and levels are left out. Its PAW file is pslibrary's, regenerated with an added f projector that was set by agreement with VASP.", "The gap in r²SCAN is usually too narrow, but the 4f levels that are left out, above all Pr's and Tb's, can really lie inside a wide gap, and make the real one narrower still."], "structure": {"cell": {"a": 10.622, "b": 13.193, "c": 6.415}, "sites": [["Ho", "4a", 0, 0.0978, 0], ["Ho", "8b", 0.1848, 0.4006, 0.0896], ["Ga", "4a", 0, 0.299, 0.626], ["S", "4a", 0, 0.2826, 0.275], ["S", "4a", 0, 0.4595, 0.7714], ["S", "8b", 0.1627, 0.0307, 0.2936], ["S", "8b", 0.1656, 0.2325, 0.8054]], "relaxed_in": "r²SCAN", "starting_structure": "a calculated one from the Materials Project", "slab": {"atoms": 60, "thickness_A": 24.8, "surface_cell": {"a": 6.41, "b": 8.47, "gamma": 90.0}}}, "values": {"surface_energy_J_per_m2": 0.64, "ionisation_energy_eV": 5.99, "electron_affinity_eV": 3.5, "ionisation_energy_hse06_eV": 6.33, "electron_affinity_hse06_eV": 3.27, "gap_at_face_eV": 2.49, "tensile_surface_stress_averaged_over_directions_N_per_m": 0.6, "outer_atoms_move_out_from_slab_middle_A": {"S": -0.04}}, "ground_state": {"method": "r²SCAN", "program": "our DFT code", "energy_above_hull_meV_per_atom": 0, "magnetic_order_without_4f_moments": "none"}, "notes_on_the_results": {"notes": ["Another cut of this face gives 0.65 J/m²."]}, "run_times": {"this_property": ["The learned potential PET-OMat, first guess at the structure, which DFT may not use (20 atoms): 9 s on 4 vCPUs (Intel Xeon).", "The learned potential PET-OMat, screening and relaxations of candidate slabs, 4 runs (at most 128 atoms): from 91 s (1 face) to 9.0 min (13 faces) on 16 vCPUs (AMD EPYC), summing to 17 min.", "Our DFT code, r²SCAN relaxation in a fixed cell (40 atoms, 6 k-points, cell with vacuum, 4 steps): 49 s on 4 vCPUs (Intel Xeon 6975P-C).", "Our DFT code, r²SCAN relaxation in a fixed cell, 5 runs (6 k-points, cell with vacuum): from 19 s (40 atoms, 5 steps) to 46 s (60 atoms, 8 steps) on 16 vCPUs (AMD EPYC), summing to 2.5 min.", "Our DFT code, r²SCAN single point, 10 runs: from 22 s (20 atoms, 36 k-points) to 94 s (40 atoms, 12 k-points, cell with vacuum) on 4 vCPUs, summing to 7.0 min.", "Our DFT code, r²SCAN single point, 10 runs: from 24 s (40 atoms, 28 k-points) to 6.8 min (200 atoms, 4 k-points, cell with vacuum) on 16 vCPUs (AMD EPYC), summing to 24 min.", "Our DFT code, r²SCAN single point (200 atoms, 16 k-points, cell with vacuum): 17 min on 32 vCPUs (Intel Xeon).", "Our DFT code, r²SCAN single point with band energies, 3 runs (60 atoms, cell with vacuum): from 53 s (8 k-points, bands at 14 k-points) to 87 s (12 k-points, bands at 16 k-points) on 16 vCPUs (AMD EPYC), summing to 3.5 min.", "Our DFT code, r²SCAN single point with band energies, 2 runs (20 atoms, bands at 1 k-point): 15 s (16 k-points) and 24 s (36 k-points) on 4 vCPUs (AMD EPYC).", "Our DFT code, HSE06 single point with band energies (20 atoms, 36 k-points, bands at 3 k-points): 4.6 min on 16 vCPUs (AMD EPYC).", "Our DFT code, HSE06 single point, 3 runs (40 atoms, 4 k-points, cell with vacuum): 12 to 22 min each on 16 vCPUs (AMD EPYC), summing to 49 min.", "Together these used 37 vCPU-hours.", "These runs were for 6 cuts of its faces together."]}}